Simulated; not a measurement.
{"film": "porous organosilicate glass (SiCOH) with two methyl groups to three Si", "guest": "Li", "charge": "+1", "method": "Plane-wave PAW DFT in our DFT code, at Γ, in fixed periodic cells with one added atom of the guest. Many starts were proposed by a learned potential, and r²SCAN found every structure here, with a cutoff of 330 eV, coarse grids and a held total spin. Energies are single points at those structures, with a free spin and the program's search for lower electronic states, in r²SCAN, r²SCAN+rVV10 and PBEsol at 570 eV, and in HSE06 and DD-PBE0 at 510 eV. (The cutoffs are smooth, and the program's warnings quote their upper ends, 10% higher.) Another method may prefer another site, spin or path than r²SCAN's. DD-PBE0 is PBE0 with 1/ε∞ of exact exchange, here 0.54. A full shell with a wide gap was tested for a magnetic state only in r²SCAN. There is no spin–orbit coupling, and no thermal or zero-point term. A cell's highest filled and lowest empty Kohn–Sham levels are given where they lie at the guest, shifted for its images, which can put them outside the gap.", "cells": "The film is modelled by 5 periodic cells, with no surface, which were chosen from 12 for a low energy and a wide gap. Each was built from chosen groups, with no dangling bond, by Wooten, Winer and Weaire's bond switching on our own rough springs, at a chosen 1.12 g/cm³ and around a pore about 1 nm wide, so its chemistry is assumed, and a deposited film has more defects. The learned potential PET-MAD-S 1.6 then relaxed each, with or without a brief anneal, and kept whichever of 50 or more local disturbances lowered it, and r²SCAN+rVV10 relaxed it to zero stress. This record uses 3 of them.", "check_against_measurements": "This film and charge haven't been checked. In the method's main check, which it missed, singly charged ions' barriers in SiO₂ and As₂Se₃ were about a quarter too low. Six looser comparisons were from 56% too low to 31% too high, and four disputed or doubtful measurements were missed by factors of 2 to 9.", "known_errors": "Cells' barriers scatter by a median 21% of their mean. A missed chain leaves a barrier too high, and a missed site too low. Searched twice as hard from another seed, 11 barriers under 2.8 eV moved by a mean of 7% (37% at worst). Higher ones are usually too high: 11 moved by a mean of 12% (39% at worst), mostly downwards. The RPA, at r²SCAN's structures, differed from 113 full shells' barriers by a mean of 4%, and VASP's r²SCAN from 14 barriers by 1%. In cells four times as large, 9 barriers at charge +1 moved by a mean of 1.4%, and 3 other saddles weren't found again. Real films have rarer and deeper traps, and other defects, than a few small cells do.", "film_alone": {"atoms_in_a_cell": {"Si": 27, "C": 18, "O": 45, "H": 54}, "density_g_per_cm3": 1.29, "r²SCAN_permittivity_at_Γ_as_a_median_of_three_cells": {"static": 2.59, "optical": 1.85}, "gap_at_Γ_eV": {"r²SCAN": 6.39, "r²SCAN+rVV10": 6.26, "PBEsol": 5.65, "HSE06": 7.02, "DD-PBE0": 10.24}}, "definitions": "A cell's barrier is the highest top on the lowest chain of hops found that takes the guest from its lowest site to a site at least 10 Å away, and counts from the lowest site. The search, in r²SCAN, pulled the guest from the low sites in many directions, ran elastic bands between some of them, converged the saddles that mattered, and relaxed to both sides of each. The other methods were run only at the first site and r²SCAN's one or two highest tops, so they can miss their own highest. It's that atom's own barrier, with no field and no other defect. The charge is the whole cell's, and the barrier has no correction for its images. The film's strain energy is that of its atoms as they stand, with the guest taken away, over the untouched film. Its lasting change compares the last site with the first, each emptied and relaxed. Two of the film's atoms count as bonded up to 0.33 Å over their covalent radii's sum, unless both are Si, Ge, B or P and they share two or more N, O or C neighbours. A bond is listed as broken or made only if their distance also changes by over 0.5 Å, and a metal's contacts with metals, Si or Ge aren't listed.", "this_charge's_mean_energy_over_the_stablest_at_mid-gap_eV": {"r²SCAN": 0.0, "HSE06": 0.0}, "mean_barrier_eV": {"r²SCAN": 0.69, "r²SCAN+rVV10": 0.71, "PBEsol": 0.69, "HSE06": 0.68, "DD-PBE0": 0.68}, "methods_spread_percent_of_r²SCAN's": 4, "methods_agree_on_the_cells'_order": true, "rates": {"about": "log₁₀ of the rate a second of such a move, from each method's mean barrier, with an assumed prefactor of 10¹³ a second, no field, and the film and the charge unchanged. An error of 0.2 eV is 1.5 powers of ten at 400 °C.", "100 °C": {"r²SCAN": 3.7, "r²SCAN+rVV10": 3.4, "PBEsol": 3.7, "HSE06": 3.8, "DD-PBE0": 3.8, "r²SCAN's_slowest_and_fastest_cells": [2.4, 4.6]}, "400 °C": {"r²SCAN": 7.8, "r²SCAN+rVV10": 7.7, "PBEsol": 7.8, "HSE06": 7.9, "DD-PBE0": 7.9, "r²SCAN's_slowest_and_fastest_cells": [7.1, 8.3]}}, "by_cell": {"cell 1": {"search": "127 pulls and 5 bands met 70 sites and 24 converged saddles, in 6,693 force calls, of which the last 3,636 gained little or nothing.", "barrier_eV": {"r²SCAN": 0.62, "r²SCAN+rVV10": 0.65, "PBEsol": 0.67, "HSE06": 0.67, "DD-PBE0": 0.64, "RPA on r²SCAN's orbitals, at Γ only, with a screening cutoff of 400 eV": 0.64}, "r²SCAN": {"lowest_site": {"film's_bonds_changed": "none", "neighbours_Å": "O 1.95, O 1.97, O 1.98", "guest's_Bader_charge_e": 0.92, "cell's_moment_μB": 0, "film's_strain_energy_eV": 0.52, "atoms_within_3.6_Å_of_the_guest_xyz": "O 0.71 1.08 -1.46; O -1.12 -1.58 0.37; O 1.57 -0.33 1.16; H -1.94 2.02 -0.11; O -1.01 -1.60 -2.25; Si 1.06 -0.26 2.73; Si -1.97 -2.04 -1.00; Si -0.05 2.56 -1.60; Si 1.98 0.37 -2.27; Si 2.90 -0.94 0.38; O 2.89 -0.28 -1.08; O -0.17 -1.29 2.81; Si -1.03 -2.28 1.86; C -1.81 2.33 -1.15; O 0.49 1.23 2.99; H -2.29 1.59 -1.79; O 1.34 -0.82 -3.17; Si 0.41 -2.11 -2.86"}, "highest_top": {"distance_from_the_lowest_site_Å": 5.7, "film's_bonds_changed_since_then": "none", "neighbours_Å": "O 1.91, O 1.93", "guest's_Bader_charge_e": 0.94, "cell's_moment_μB": 0, "film's_strain_energy_eV": 0.58, "atoms_within_3.6_Å_of_the_guest_xyz": "O 0.87 -1.68 -0.27; O 1.77 0.38 0.65; Si 2.34 -1.12 0.26; O 0.49 1.60 2.46; Si 1.88 1.71 1.61; O -0.18 -0.09 -3.27; Si 0.48 -3.05 -1.14; O 1.70 2.98 0.65; H -1.87 -3.02 -0.49"}, "hops": [{"top_eV": 0.2, "neighbours_at_the_top_Å": "O 1.95, O 1.97, O 2.25", "next_site_eV": 0.11, "neighbours_there_Å": "O 2.01, O 2.13, O 2.14, O 2.19", "guest_moves_Å": 2.0, "film's_largest_move_Å": 0.4}, {"top_eV": 0.32, "top_is": "the highest point of a pull or a band, as no saddle converged", "neighbours_at_the_top_Å": "O 1.98, O 2.00", "next_site_eV": 0.1, "neighbours_there_Å": "O 1.96, O 1.99, O 2.03", "guest_moves_Å": 0.4, "film's_largest_move_Å": 0.8, "lesser_sites_passed": 1}, {"top_eV": 0.61, "neighbours_at_the_top_Å": "O 2.10, O 2.39, O 2.53", "next_site_eV": 0.34, "neighbours_there_Å": "O 2.03, O 2.17, O 2.21, O 2.32", "guest_moves_Å": 3.9, "film's_largest_move_Å": 0.9}, {"top_eV": 0.62, "neighbours_at_the_top_Å": "O 1.91, O 1.93", "next_site_eV": 0.35, "neighbours_there_Å": "O 2.04, O 2.05, O 2.13, O 2.50", "guest_moves_Å": 4.8, "film's_largest_move_Å": 1.0, "lesser_sites_passed": 3}, {"top_eV": 0.57, "neighbours_at_the_top_Å": "O 1.95, O 1.98, H 2.10, H 2.18", "next_site_eV": 0.26, "neighbours_there_Å": "O 1.92, O 2.02, O 2.06, O 2.40", "guest_moves_Å": 3.1, "film's_largest_move_Å": 2.2, "lesser_sites_passed": 2}, {"top_eV": 0.62, "neighbours_at_the_top_Å": "O 1.91, O 1.92, O 1.99, O 2.49", "next_site_eV": 0.0, "neighbours_there_Å": "O 1.96, O 1.97, O 1.99", "guest_moves_Å": 4.1, "film's_largest_move_Å": 1.0, "lesser_sites_passed": 1}], "film's_bonds_changed_at_the_end": "none", "lasting_change_in_the_film_eV": 0.0}}, "cell 2": {"search": "225 pulls and 10 bands met 89 sites and 29 converged saddles, in 10,722 force calls, of which the last 4,030 gained little or nothing.", "barrier_eV": {"r²SCAN": 0.65, "r²SCAN+rVV10": 0.68, "PBEsol": 0.61, "HSE06": 0.6, "DD-PBE0": 0.57}, "r²SCAN": {"lowest_site": {"film's_bonds_changed": "none", "neighbours_Å": "O 1.97, O 2.02, O 2.23, O 2.25", "guest's_Bader_charge_e": 0.92, "cell's_moment_μB": 0, "film's_strain_energy_eV": 0.69, "atoms_within_3.6_Å_of_the_guest_xyz": "O -0.14 -0.80 1.79; O 1.72 0.57 -0.89; O -0.75 -0.70 -1.98; O 0.00 1.67 1.51; O -1.98 1.43 -1.28; Si -0.08 0.56 2.72; Si -1.17 0.79 -2.52; Si 1.40 1.98 -1.66; O 2.24 -1.94 -0.53; Si -0.59 -2.40 1.82; Si 2.86 -0.61 -1.21; O 0.19 1.66 -2.69; O -3.13 -0.14 0.45; O 0.92 3.03 -0.54; O -1.98 -2.44 0.99; Si 0.70 3.10 1.08; O 0.51 -3.21 0.96; Si 1.25 -3.22 -0.48; Si -3.26 1.32 -0.26; Si -0.89 -2.25 -2.56; O 0.16 -3.12 -1.68"}, "highest_top": {"distance_from_the_lowest_site_Å": 10.8, "film's_bonds_changed_since_then": "none", "neighbours_Å": "O 1.92, O 1.97, O 2.00, O 2.09, O 2.42", "guest's_Bader_charge_e": 0.9, "cell's_moment_μB": 0, "film's_strain_energy_eV": 0.82, "atoms_within_3.6_Å_of_the_guest_xyz": "O -0.35 0.92 1.65; O 1.79 -0.06 0.82; O -0.51 -0.72 -1.80; O -2.09 0.13 0.04; O 0.33 1.67 -1.72; Si 0.67 0.25 -2.45; Si 1.17 0.62 2.20; Si -1.92 1.18 1.28; Si -2.13 -0.66 -1.40; O 2.05 -0.26 -1.77; H -0.12 -2.64 0.81; Si 2.86 -0.43 -0.36; H -1.59 -2.29 1.76; C -1.09 -3.03 1.13; O -2.17 2.67 0.81; O -2.59 -2.19 -1.15"}, "hops": [{"top_eV": 0.24, "top_is": "the highest point of a pull or a band, as no saddle converged", "neighbours_at_the_top_Å": "O 1.97, O 2.08, O 2.24, O 2.26", "next_site_eV": 0.01, "neighbours_there_Å": "O 1.98, O 2.05, O 2.10, O 2.29", "guest_moves_Å": 0.3, "film's_largest_move_Å": 0.5, "lesser_sites_passed": 1}, {"top_eV": 0.49, "neighbours_at_the_top_Å": "O 1.89, O 1.96, O 2.31", "next_site_eV": 0.04, "neighbours_there_Å": "O 2.02, O 2.03, O 2.06, O 2.26", "guest_moves_Å": 3.6, "film's_largest_move_Å": 0.8}, {"top_eV": 0.31, "top_is": "the highest point of a pull or a band, as no saddle converged", "neighbours_at_the_top_Å": "O 1.97, O 1.99, O 2.43", "next_site_eV": 0.23, "neighbours_there_Å": "O 2.01, O 2.10, O 2.13", "guest_moves_Å": 4.5, "film's_largest_move_Å": 1.0, "lesser_sites_passed": 3}, {"top_eV": 0.45, "neighbours_at_the_top_Å": "O 1.95, O 1.97, O 2.19", "next_site_eV": 0.25, "neighbours_there_Å": "O 1.98, O 2.00, O 2.03, O 2.32", "guest_moves_Å": 2.2, "film's_largest_move_Å": 1.4, "lesser_sites_passed": 1}, {"top_eV": 0.5, "neighbours_at_the_top_Å": "O 1.96, O 2.07, O 2.07, O 2.33", "next_site_eV": 0.41, "neighbours_there_Å": "O 1.94, O 1.98, O 2.03, H 2.06", "guest_moves_Å": 0.3, "film's_largest_move_Å": 2.1, "lesser_sites_passed": 1}, {"top_eV": 0.65, "neighbours_at_the_top_Å": "O 1.92, O 1.97, O 2.00, O 2.09, O 2.42", "next_site_eV": 0.27, "neighbours_there_Å": "O 1.95, O 2.00, O 2.12, O 2.13, O 2.14", "guest_moves_Å": 2.8, "film's_largest_move_Å": 1.7, "lesser_sites_passed": 1}], "film's_bonds_changed_at_the_end": "none", "lasting_change_in_the_film_eV": 0.0}}, "cell 3": {"search": "193 pulls and 6 bands met 72 sites and 21 converged saddles, in 8,246 force calls, of which the last 3,609 gained little or nothing.", "barrier_eV": {"r²SCAN": 0.79, "r²SCAN+rVV10": 0.79, "PBEsol": 0.79, "HSE06": 0.78, "DD-PBE0": 0.82}, "r²SCAN": {"lowest_site": {"film's_bonds_changed": "none", "neighbours_Å": "O 1.93, O 2.05, O 2.06, O 2.19", "guest's_Bader_charge_e": 0.91, "cell's_moment_μB": 0, "film's_strain_energy_eV": 0.78, "atoms_within_3.6_Å_of_the_guest_xyz": "O 1.81 -0.60 0.31; O -1.23 0.96 1.34; O -0.80 0.23 -1.88; O -1.37 -1.49 0.84; Si -2.37 -0.21 1.02; O 1.67 0.86 -1.79; Si 2.75 0.32 -0.71; Si 0.56 0.23 -2.82; O -2.97 0.14 -0.43; Si 2.10 -1.75 1.49; Si -2.42 0.63 -1.89; O 0.83 -2.75 1.45; Si -0.78 -2.82 1.61; H 1.08 -2.14 -2.46; Si -1.12 2.00 2.61; H 1.35 -0.32 3.31"}, "highest_top": {"distance_from_the_lowest_site_Å": 9.5, "film's_bonds_changed_since_then": "none", "neighbours_Å": "O 1.87, O 2.02, O 2.10", "guest's_Bader_charge_e": 0.92, "cell's_moment_μB": 0, "film's_strain_energy_eV": 0.79, "atoms_within_3.6_Å_of_the_guest_xyz": "O 0.88 0.99 -1.32; O -0.82 -1.75 -0.62; O 0.83 -1.45 1.27; Si -0.63 -2.16 0.97; O -1.64 1.44 -1.38; H -1.94 -0.17 1.70; Si -0.23 2.23 -1.33; O -0.08 2.89 0.13; C -1.91 -1.24 1.92; Si 1.39 0.20 -2.70; O 0.37 -1.04 -2.88; Si -0.36 -2.29 -2.12; Si 2.50 -1.50 1.20; H 2.82 0.92 1.05; O 2.88 -1.81 -0.34; C 3.13 0.14 1.74"}, "hops": [{"top_eV": 0.73, "neighbours_at_the_top_Å": "O 1.95, O 1.99", "next_site_eV": 0.61, "neighbours_there_Å": "O 1.91, O 1.92", "guest_moves_Å": 4.7, "film's_largest_move_Å": 1.1, "lesser_sites_passed": 1}, {"top_eV": 0.69, "neighbours_at_the_top_Å": "O 1.91, O 2.35", "next_site_eV": 0.5, "neighbours_there_Å": "O 1.97, O 2.02, O 2.12", "guest_moves_Å": 1.8, "film's_largest_move_Å": 0.2}, {"top_eV": 0.68, "neighbours_at_the_top_Å": "O 1.97, O 2.03", "next_site_eV": 0.49, "neighbours_there_Å": "O 2.01, O 2.11, O 2.13, O 2.18", "guest_moves_Å": 3.1, "film's_largest_move_Å": 0.8}, {"top_eV": 0.63, "neighbours_at_the_top_Å": "O 1.93, O 1.99, H 2.07", "next_site_eV": 0.45, "neighbours_there_Å": "O 1.94, O 2.02, O 2.09", "guest_moves_Å": 2.3, "film's_largest_move_Å": 2.5, "lesser_sites_passed": 3}, {"top_eV": 0.56, "neighbours_at_the_top_Å": "O 1.93, O 2.01, O 2.10, H 2.13", "next_site_eV": 0.45, "neighbours_there_Å": "O 1.94, O 2.02, O 2.10", "guest_moves_Å": 0.0, "film's_largest_move_Å": 1.8}, {"top_eV": 0.79, "neighbours_at_the_top_Å": "O 1.87, O 2.02, O 2.10", "next_site_eV": 0.48, "neighbours_there_Å": "O 1.87, O 1.88", "guest_moves_Å": 3.2, "film's_largest_move_Å": 1.0, "lesser_sites_passed": 2}], "film's_bonds_changed_at_the_end": "none", "lasting_change_in_the_film_eV": 0.0}}}, "doubts": ["Some of these results are doubtful; see the notes after them."], "notes_on_the_results": {"doubts": ["In cell 2 a clearly lower chain goes 9.5 Å, so the barrier depends much on the distance that is asked."]}, "run_times": ["further relaxations at one charge, in r²SCAN at the searches' cutoff, in our DFT code, 3 runs (145 atoms): 837 to 1,171 s each on 8 vCPUs (AMD EPYC).", "a stretch of the search for hops, in r²SCAN at the searches' cutoff, in our DFT code, 12 runs (145 atoms): 1,349 to 7,848 s each on 8 vCPUs (AMD EPYC, Intel Xeon).", "single points in r²SCAN, with the search for lower states, in our DFT code, 10 runs (144 to 145 atoms): 81 to 580 s each on 8 vCPUs (AMD EPYC, Intel Xeon).", "single points in r²SCAN, then r²SCAN+rVV10, then PBEsol, with the search for lower states, in our DFT code, 9 runs (145 atoms): 65 to 140 s each on 8 vCPUs (AMD EPYC, Intel Xeon).", "single points in HSE06, then DD-PBE0, with the search for lower states, in our DFT code, 9 runs (145 atoms): 14 to 25 s each on one H200.", "relaxations of the film with the guest taken out, in r²SCAN at the searches' cutoff, in our DFT code, 3 runs (144 atoms): 170 to 301 s each on 4 vCPUs (AMD EPYC).", "single point with r²SCAN, then the RPA, in our DFT code, 3 runs (145 atoms): 85 to 89 s each on one H200.", "bands that could complete a lower chain, in r²SCAN at the searches' cutoff, in our DFT code (145 atoms): 33 s on one H100."]}